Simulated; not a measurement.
{"property": "capture of carriers at a defect's level", "host": "β-Si₃N₄", "formula": "Si3N4", "space_group": "P6_3/m", "defect": "Mg on a site of Si next to Mg on a site of Si", "symbol": "Mg_Si–Mg_Si", "level": "(-1/-2)", "method": "Every value is calculated by DFT, and not measured, in our plane-wave PAW DFT code. Each is under its method's name: the screened hybrid HSE06; DD-r²SCAN, which is r²SCAN with a share of 1/ε∞ = 0.248 of unscreened exact exchange; the middle-range hybrid HISS; or plain r²SCAN, whose gap is too narrow. The cell has 168 sites, on r²SCAN's lattice, with one mean-value k-point and smooth cutoffs centred on 480 eV (HSE06 and HISS) and 510 eV (DD-r²SCAN and r²SCAN). Each charge's start came from a search of many sites, shapes and spins in r²SCAN and HSE06, on an earlier build. HSE06 relaxed those starts. To find two states that a downhill path joins, one charge's structure is then given the other charge and relaxed. Each method relaxed both states at those spins, and followed each along the line through the minima, with closed shells kept unpolarised. Lower electronic states were searched for at both minima's structures, and not at the other points. The points take a looser SCF tolerance than the default, which moved a test's energy by under 0.2 meV. Where the carrier leaves its orbital on the defect, the difference of the two curves is extended as a straight line. Levels have Kumagai and Oba's correction (Phys. Rev. B 89, 195205), and count from that method's own band edges. The ions beyond the cell are added, as a second vibration that a point charge displaces, to the relaxation energies, Huang–Rhys factors, light, barriers and cross-sections. Cross-sections follow Alkauskas, Yan and Van de Walle (Phys. Rev. B 90, 075202), on each method's anharmonic curves. All take HSE06's electron–phonon coupling with the bands within 26 meV of the edge, uncorrected for the cell's charge, and a point charge's Sommerfeld factor at HSE06's harmonic mean mass. That analysis is by our own code. There is no spin–orbit coupling, dispersion term, vibrational entropy or narrowing of the gap by vibrations.", "lab_check": {"result": "This kind missed most of the marks that were set before it was compared with measurements. Only its levels passed. The figures are HSE06's, mostly for Si, Ge and GaN, and no gate oxide or silicon nitride was checked.", "levels": "Passed in HSE06 and DD-r²SCAN, and missed in the other two. 55 of 57 were found, and missed by 0.13 eV on average (10% of the gap), and by up to 0.67. DD-r²SCAN's missed by 0.13, HISS's by 0.18 and r²SCAN's by 0.28. Differences within a host missed by 0.14 eV, which is 90% of their mean size, though those over 0.2 eV had the right sign in 93% of pairs. The only three in oxides (Ga₂O₃ and ZnO) were all about 0.4 eV too shallow (34 to 71% of their depth). HSE06's gaps of GaN and AlN are 8% too narrow, and the other hybrids' 5 to 16% too wide. Oxides' gaps may be further off.", "relaxation_energies": "Missed. 20 were too large by 0.17 eV on average (53% of the measured mean), as an offset and not a factor, and the other hybrids' were larger still. In GaN about 0.07 eV of that comes from how the measured ones are defined. Changes within a host were good to 28%, and those over 0.1 eV had the right sign in 96% of pairs. Ten phonon energies were 37% too low, largely as they leave out the ions beyond the cell.", "light": "Missed. All 16 energies were too low, by 0.45 eV on average (17%; DD-r²SCAN's missed by 12% and HISS's by 11%) and by up to 1.3 in ZnO, though changes over 0.2 eV within a host all had the right sign. Ten widths in GaN were within 11% on average, but their order was unreliable.", "cross_sections": "Missed badly. 30 of 44 got a value. The 16 that release under three times their relaxation energy were off by a median factor of 10, and by up to 10⁵. The other 14 were off by a median factor of about 6,000, and by up to 10¹⁰ or more, nearly all too low, as were all 7 at attractive centres.", "barriers": "Missed. The cross-sections' own had a value for only 11, which missed by 0.02 eV on average, or as much as their size. Of the 16 classical barriers on the curves, 8 were under 0.1 eV, and the rest were 0.12 to 2.3 eV. So a high barrier or a small cross-section here doesn't show that the real capture is slow."}, "known_error": "A random sample, of 69 levels of 25 defects, was repeated in HSE06 in a cell about twice as large, at one k-point. In gaps over 2 eV the levels moved by 0.3% of the gap on average, the relaxation energies by 1.5% of their mean and the barriers by 5% of theirs. In narrower gaps those were 1.3%, 7% and 27%, the last mostly in a few cases. Cross-sections typically moved under twofold, but at worst by over 10⁵ (in Ge). By the later, fuller set of those repeats, about one in nine distances between the minima, and one in seven Huang–Rhys factors, moved by 10% or more. Searching 26 crossings in all coordinates changed their barriers by about 20% of their mean, and lowered 5 by over 0.1 eV. In a small cell, VASP's HSE06 repeated 172 sums of the two relaxation energies to 0.3% of their mean in the wider gaps, and to 0.5% in the narrower. In one more it ended in another electronic state, and was 55% higher. A barrier that rests on an extended curve is rough. Searching 61 defects again, with three times the random moves, found a lower state at 7 of their 183 stable charges (4%).", "definitions": "Q is the mass-weighted distance along the straight line from the higher charge's minimum (x = 0) to the lower's (x = 1). A charge's relaxation energy is its energy at the other's structure above its own minimum. Its phonon energy is from the cell's curvature along Q about that minimum, and its Huang–Rhys factor counts the phonons in its relaxation. A barrier on the curves is the least classical energy at which the two states meet, with the carrier at its band's edge. Tunnelling or a crossing off the line can make a real activation energy far lower, and a repulsive centre's field adds to it. Marcus's is (released − λ)²/4λ, for the mean relaxation energy λ, where the two are within twofold. A capture is inverted if it releases more than the final charge's relaxation energy. Light's energies are vertical ones, between the level and that band's edge. They're given where they lie in the gap and both charges keep the carrier on the defect, and don't show that it glows. A width is at half height, for a Gaussian. It takes one vibration along the line for all those in the cell, and so is narrower than they would give wherever soft and stiff ones both take part. A cross-section is for direct capture by many phonons alone, into one final structure, and is the coefficient over √(3kT/m), with the density-of-states mass. It leaves out capture through excited or hydrogen-like states, other vibrations, Auger capture and light, so a real one can be far larger. The carrier is taken to be in its band, though many oxides trap holes by themselves. A host's atom between the sites, with an empty site beside it, has sometimes just swung aside by about 1 Å, with its bonds whole. A small v is a vacancy.", "notes_with_values_in_HSE06_unless_they_name_another_method": ["Some of these results are doubtful; see the notes after them."], "band_gap_eV": {"HSE06": 5.77, "DD-r²SCAN": 6.95, "HISS": 6.62, "r²SCAN": 4.99}, "level_above_valence_band_eV": {"HSE06": 2.26, "DD-r²SCAN": 2.89, "HISS": 2.76, "r²SCAN": 1.72}, "distance_between_the_minima_u½Å": {"HSE06": 1.03, "DD-r²SCAN": 1.04, "HISS": 1.05, "r²SCAN": 1.0}, "longest_move_of_an_atom_Å": {"HSE06": 0.11, "DD-r²SCAN": 0.11, "HISS": 0.11, "r²SCAN": 0.1}, "part_of_each_relaxation_energy_from_ions_beyond_the_cell_eV": 0.21, "states": [{"charge": -1, "net_spin_μB": 1, "structure_in_HSE06": "One N lies between the sites, with 1 N at 1.42 Å, 1 Si at 1.80 Å and 1 Mg at 1.96 Å. One Mg lies between the sites, with 4 N at 1.95 to 2.27 Å. One Mg lies between the sites, with 4 N at 1.96 to 2.05 Å. A 4-fold site of Si is empty, 1.38 Å from the N, 4.21 Å from the Mg and 1.07 Å from the Mg. A 4-fold site of Si is empty, 2.94 Å from the N, 1.36 Å from the Mg and 2.16 Å from the Mg. A 3-fold site of N is empty, 1.22 Å from the N, 3.09 Å from the Mg and 1.54 Å from the Mg.", "relaxation_energy_eV": {"HSE06": 0.8, "DD-r²SCAN": 0.87, "HISS": 0.9, "r²SCAN": 0.72}, "phonon_energy_meV": {"HSE06": 68, "DD-r²SCAN": 70, "HISS": 71, "r²SCAN": 66}, "Huang_Rhys_factor": {"HSE06": 10.0, "DD-r²SCAN": 11.0, "HISS": 11.0, "r²SCAN": 9.3}}, {"charge": -2, "net_spin_μB": 0, "structure_in_HSE06": "One N lies between the sites, with 1 N at 1.49 Å, 1 Si at 1.69 Å and 1 Mg at 1.89 Å. One Mg lies between the sites, with 4 N at 1.95 to 2.28 Å. One Mg lies between the sites, with 4 N at 1.89 to 2.09 Å. A 4-fold site of Si is empty, 1.38 Å from the N, 4.16 Å from the Mg and 1.01 Å from the Mg. A 4-fold site of Si is empty, 2.88 Å from the N, 1.32 Å from the Mg and 2.19 Å from the Mg. A 3-fold site of N is empty, 1.16 Å from the N, 3.04 Å from the Mg and 1.53 Å from the Mg.", "relaxation_energy_eV": {"HSE06": 0.84, "DD-r²SCAN": 0.9, "HISS": 0.92, "r²SCAN": 0.79}, "phonon_energy_meV": {"HSE06": 73, "DD-r²SCAN": 75, "HISS": 77, "r²SCAN": 72}, "Huang_Rhys_factor": {"HSE06": 10.0, "DD-r²SCAN": 11.0, "HISS": 11.0, "r²SCAN": 9.7}}], "electron_capture": {"reaction": "Mg_Si–Mg_Si(-1) + e⁻ → Mg_Si–Mg_Si(-2)", "centre": "repulsive", "energy_released_eV": {"HSE06": 3.51, "DD-r²SCAN": 4.06, "HISS": 3.86, "r²SCAN": 3.27}, "barrier_on_the_curves_eV": {"DD-r²SCAN": "over 2.5", "HISS": "over 2.5"}, "Marcus's_barrier_eV": {"HSE06": 2.2, "DD-r²SCAN": "over 2.5", "HISS": 2.4, "r²SCAN": 2.11}, "emitted_light_eV": {"HSE06": 2.67, "DD-r²SCAN": 3.16, "HISS": 2.94, "r²SCAN": 2.48}, "its_width_at_0_K_eV": {"HSE06": 0.63, "DD-r²SCAN": 0.65, "HISS": 0.66, "r²SCAN": 0.61}, "absorbed_light_that_frees_the_carrier_eV": {"HSE06": 4.31, "DD-r²SCAN": 4.93, "HISS": 4.76, "r²SCAN": 3.99}, "doubts_on_the_cross_section": "In HSE06 the capture releases over three times its relaxation energy, where one vibration gives far too little, and other routes usually take over. The coupling along the line is very weak, as it is where symmetry forbids it, so other vibrations, or a band just past the edge, may carry the capture.", "direct_multiphonon_cross_section_at_300_K_cm²": {"HSE06": "under 1e-24", "DD-r²SCAN": "under 1e-24", "HISS": "under 1e-24", "r²SCAN": "under 1e-24"}, "in_HSE06": {"coupling_eV_per_u½Å": 0.0005, "coupling_taken_at": "Mg_Si–Mg_Si(-2)", "Sommerfeld_factor_at_300_K": 0.0019}}, "hole_capture": {"reaction": "Mg_Si–Mg_Si(-2) + h⁺ → Mg_Si–Mg_Si(-1)", "centre": "attractive", "energy_released_eV": {"HSE06": 2.26, "DD-r²SCAN": 2.89, "HISS": 2.76, "r²SCAN": 1.72}, "barrier_rests_on_an_extended_curve_in": "HSE06, DD-r²SCAN, HISS and r²SCAN", "Marcus's_barrier_eV": {"HSE06": 0.63, "DD-r²SCAN": 1.15, "HISS": 0.95, "r²SCAN": 0.31}, "emitted_light_eV": {"HSE06": 1.45, "DD-r²SCAN": 2.02, "HISS": 1.86, "r²SCAN": 1.0}, "its_width_at_0_K_eV": {"HSE06": 0.61, "DD-r²SCAN": 0.64, "HISS": 0.65, "r²SCAN": 0.56}, "absorbed_light_that_frees_the_carrier_eV": {"HSE06": 3.1, "DD-r²SCAN": 3.79, "HISS": 3.68, "r²SCAN": 2.51}, "doubts_on_the_cross_section": "An attractive centre often captures much faster through its hydrogen-like states.", "direct_multiphonon_cross_section_at_300_K_cm²": {"HSE06": 1.2e-18, "DD-r²SCAN": 2.6e-21, "HISS": 3.5e-20, "r²SCAN": 8e-17}, "its_range_among_the_hybrids_in_decades": 2.7, "in_HSE06": {"coupling_eV_per_u½Å": 0.014, "coupling_taken_at": "Mg_Si–Mg_Si(-1)", "Sommerfeld_factor_at_300_K": 41.0, "coefficient_at_300_K_cm³_per_s": 1.4e-11, "cross_section_cm²": {"150 K": 1.7e-18, "450 K": 1.5e-18}, "its_activation_energy_near_300_K_eV": 0.0}}, "agreement_between_methods": {"the_level_lies": {"in the gap's lower half": "HSE06, DD-r²SCAN, HISS and r²SCAN"}, "the_lower_barrier_on_the_curves_is": {"the hole's": "HSE06, DD-r²SCAN, HISS and r²SCAN"}, "the_electron's_capture_is": {"inverted": "HSE06, DD-r²SCAN, HISS and r²SCAN"}, "the_hole's_capture_is": {"inverted": "HSE06, DD-r²SCAN, HISS and r²SCAN"}, "range_of_λ_among_the_hybrids_as_percent_of_its_mean": 10}, "atoms_in_HSE06": {"orbital_that_takes_the_carrier": "By Löwdin's projections at x = 0.5 and one k-point, which can make like atoms differ, it has 71% on N1 (mostly p), and 2% on the half of the atoms that is furthest from the defect.", "bonds_and_near_distances_that_change_most_Å_from_-1_to_-2": ["Si1–N1 1.802 → 1.687", "N1–Mg2 1.964 → 1.887", "N1–N2 1.422 → 1.487", "Si1–N10 1.735 → 1.782", "N3–Mg2 2.050 → 2.085", "Si2–N2 1.770 → 1.736"], "columns": "atom | place at x = 0, in Å from the defect's middle | move to x = 1, in Å | moments at x = 0 and 1, in μB | Bader charges likewise", "nearest_atoms": ["N1 | 1.59 -0.72 0.00 | -0.04 0.04 0.00 | 0.66 0.00 | -0.95 -1.47", "Mg1 | -1.79 1.94 0.00 | 0.04 -0.02 0.00 | 0.00 0.00 | 1.70 1.70", "Mg2 | -0.36 -0.96 0.00 | 0.04 -0.03 0.00 | 0.01 0.00 | 1.70 1.70", "N2 | 2.24 -1.98 0.00 | -0.02 -0.02 0.00 | 0.07 0.00 | -1.55 -1.68", "Si1 | 2.60 0.78 0.00 | -0.07 -0.08 0.00 | 0.03 0.00 | 3.16 3.17", "N3 | -2.16 0.02 0.00 | 0.01 -0.01 0.00 | 0.00 0.00 | -2.43 -2.43", "N4 | -0.70 2.23 -1.59 | 0.00 0.00 -0.01 | 0.00 0.00 | -2.38 -2.39", "N5 | -0.70 2.23 1.59 | 0.00 0.00 0.01 | 0.00 0.00 | -2.38 -2.39", "N6 | -0.44 -2.10 -1.61 | -0.03 0.00 -0.02 | 0.01 0.00 | -2.37 -2.38", "N7 | -0.44 -2.10 1.61 | -0.03 0.00 0.02 | 0.01 0.00 | -2.37 -2.38", "N8 | 3.31 0.45 1.52 | 0.04 0.05 0.00 | 0.03 0.00 | -2.38 -2.40", "N9 | 3.31 0.46 -1.52 | 0.04 0.05 0.00 | 0.03 0.00 | -2.38 -2.40", "N10 | 2.11 2.44 0.00 | -0.02 -0.02 0.00 | 0.00 0.00 | -2.37 -2.37", "Si2 | 2.95 -2.65 1.48 | -0.02 0.02 -0.02 | 0.02 0.00 | 3.18 3.17"]}, "curves_in_HSE06": {"columns": "x | Q in u½Å | the cell's energy in eV above its own minimum, of Mg_Si–Mg_Si(-1) | of Mg_Si–Mg_Si(-2). Brackets mark a point that the curve leaves out, as one charge's electrons are changing their state there or before it, and a dash one that wasn't obtained.", "points": ["-2.18 | -2.23 | 2.594 | 5.566", "-1.58 | -1.62 | 1.394 | 3.820", "-1.02 | -1.05 | 0.594 | 2.433", "-0.49 | -0.50 | 0.137 | 1.359", "0.00 | 0.00 | 0.000 | 0.635", "0.25 | 0.26 | 0.036 | 0.363", "0.50 | 0.51 | 0.147 | 0.164", "0.75 | 0.77 | 0.334 | 0.042", "1.00 | 1.03 | 0.596 | 0.000", "1.46 | 1.50 | 1.277 | 0.148", "1.92 | 1.97 | (2.156) | 0.613", "2.37 | 2.43 | – | 1.414", "2.84 | 2.91 | – | 2.616"]}, "host_crystal": {"primitive_cell_Å": ["0.0000 0.0000 -2.9061", "3.8027 -6.5865 0.0000", "-7.6055 0.0000 0.0000"], "supercell_matrix": [[0, 2, 1], [0, 1, -1], [-4, -1, 0]], "nearest_image_Å": 13.2, "means_over_directions_in_r²SCAN": {"optical_permittivity": 4.02, "static_permittivity": 7.75, "mean_longitudinal_optical_phonon_meV": 130}, "masses_of_one_band_and_valley_in_HSE06": {"electron": {"density_of_states": 0.71, "harmonic_mean": 0.47}, "hole": {"density_of_states": 1.0, "harmonic_mean": 0.96}}}, "notes_on_the_results": {"notes_with_values_in_HSE06_unless_they_name_another_method": ["In Mg_Si–Mg_Si(-1), Mg has left its site.", "This Mg_Si–Mg_Si(-2) lies 0.75 eV above the lowest that was found at that charge, and so is metastable. The level between the two charges' lowest states is at 1.50 eV from the valence band's edge.", "In Mg_Si–Mg_Si(-2), Mg has left its site."]}, "run_times": ["HSE06 relaxation and search for lower electronic states in our DFT code, 4 runs (168 atoms): 17 to 26 s each on one H100.", "HSE06 in our DFT code: both charges' relaxations, the points of both curves, and the searches for lower electronic states (168 atoms): 128 s on one H100.", "HSE06 relaxation of the perfect supercell, and band edges in the primitive cell, in our DFT code (168 atoms): 27 s on one H200.", "HSE06 electron–phonon couplings with the band edges in our DFT code (168 atoms): 143 s on one H100.", "DD-r²SCAN in our DFT code: both charges' relaxations, the points of both curves, and the searches for lower electronic states (168 atoms): 197 s on one H100.", "DD-r²SCAN relaxation of the perfect supercell, and band edges in the primitive cell, in our DFT code (168 atoms): 17 s on one H200.", "HISS in our DFT code: both charges' relaxations, the points of both curves, and the searches for lower electronic states (168 atoms): 170 s on one H100.", "HISS relaxation of the perfect supercell, and band edges in the primitive cell, in our DFT code (168 atoms): 37 s on one H200.", "r²SCAN in our DFT code: both charges' relaxations, the points of both curves, and the searches for lower electronic states (168 atoms): 532 s on 32 vCPUs (AMD EPYC 9755).", "r²SCAN relaxation of the perfect supercell, and band edges in the primitive cell, in our DFT code (168 atoms): 12 s on 32 vCPUs (AMD EPYC)."]}